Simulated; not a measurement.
{"material": "monolayer WS₂ on 1T-TaS₂", "family": "contacts to monolayer semiconductors", "design": {"channel": "WS2", "contact": "1T-TaS2", "face": null}, "system": "monolayer WS₂ on 1T-TaS₂", "channel": "WS₂", "contact": "1T-TaS₂", "contact_structure": "1T", "contact_face": "(0001)", "method": "One unstrained sheet on a slab of the contact, relaxed in r²SCAN+rVV10 by our DFT code, with 0.1 eV of Gaussian smearing, from a structure that the learned potential PET-MAD had chosen and relaxed. The Fermi level and the electrostatic potential are from r²SCAN+rVV10 single points in our DFT code. The work of separation is from r²SCAN+rVV10 single points on the whole and its two parts, in our DFT code. The free sheet's HSE06 band edges, from our DFT code, with corrections for spin–orbit coupling and the k-mesh from r²SCAN+rVV10 in VASP 6.6.1 (our patched build), are placed by the electrostatic potential at the sheet's innermost atoms. The values are the cells' weighted mean. The contact's top face has distorted and its underside hasn't, so the change in the vacuum level is counted from that top face, with the sheet removed and the contact's atoms left in place. That face's work function is from a single point on each bare slab, in r²SCAN+rVV10 in our DFT code, and wasn't checked against experiment.", "check_against_measurements": {"summary": "Against published spectra of 18 monolayers on clean conductors (such as those of Bruix et al.), hole barriers were 0.20 eV off (root mean square, and 0.64 at worst), and the change from one channel to another 0.13 eV off, while three monolayer transistors' electron barriers (Xing et al. and Liu et al.) were 0.16 to 0.63 eV under the calculated ones. The change from one contact to another is much less sure: in those spectra it was 0.23 eV off, no better than predicting no change (0.20), and in devices, mostly of thicker flakes that were calculated as one sheet, it was 0.34 eV off against 0.42, a gain that rests on one laboratory's series, with only 5 of 14 large calculated changes measured at half their size or more. One more measured contact gave no result, as its relaxation didn't settle. A later comparison, with one spectrum each of MoSSe, WSSe, PtTe₂, phosphorene, arsenene and PbI₂ (such as that of Sakano et al.), was worse: their hole barriers were 0.38 eV off (0.73 for phosphorene), and a change of channel 0.41 eV, against 0.73 for predicting none. Beyond those, only the dichalcogenides of Mo and W, PtSe₂, InSe and GaSe were compared. The other properties, the metallic compounds and most of the other contacts weren't.", "properties": {"electron barrier": {"bar": "missed, with an error of 0.23 eV in a change of contact in spectra, against 0.20 for predicting no change, though it met the bar in devices and, over all the spectra, for a change of channel", "least_change_taken_as_resolved": "0.45 eV"}, "hole barrier": {"bar": "missed, with an error of 0.23 eV in a change of contact in spectra, against 0.20 for predicting no change, though it met the bar in devices and, over all the spectra, for a change of channel", "least_change_taken_as_resolved": "0.45 eV"}}, "failed": {"a barrier's change between two contacts, against spectra": "an error in a change of 0.23 eV, against a bar of 0.40 and 0.20 for predicting no change, though it beat that against devices"}}, "limits": "This is an ideal, clean and static contact to an undoped sheet, unlike a metal that is evaporated straight onto one. The free sheet's edges are moved rigidly, which leaves out the contact's screening of the gap and the mixing of their states. Barriers read from transistors can be far lower. Only pure Fe, Co and Ni have spin, and no charge density wave is looked for, though a contact's free top layer can relax into one. The sheet can shift one thin slab's work function by up to about 0.3 eV.", "definitions": "The electron barrier is the sheet's conduction edge less the Fermi level, and the hole barrier the Fermi level less its valence edge. The spacing is between the two facing planes of atoms. The work of separation parts the two without letting either relax.", "free_sheet": {"structure": "2H", "lattice_A": [3.17, 3.17], "ionisation_energy_eV": 5.89, "electron_affinity_eV": 3.823}, "values": {"electron_barrier_eV": 1.402, "hole_barrier_eV": 0.665, "work_function_of_slab_underside_eV": 5.197, "work_function_of_bare_top_face_eV": 5.357, "vacuum_level_change_on_adding_sheet_eV": -0.124, "rigid_work_of_separation_J_per_m2": 0.307, "spacing_between_outer_planes_A": 3.268}, "cells": [{"contact_thickness": "2 layers", "contact_strains": [-0.0198, -0.0198], "area_A2": 113.1, "weight": 0.57, "values": {"electron_barrier_eV": 1.318, "hole_barrier_eV": 0.748, "work_function_of_slab_underside_eV": 5.187, "work_function_of_bare_top_face_eV": 5.298, "vacuum_level_change_on_adding_sheet_eV": -0.146, "rigid_work_of_separation_J_per_m2": 0.317, "spacing_between_outer_planes_A": 3.256}, "largest_force_eV_per_A": 0.032, "structure_from_learned_potential": {"cell_A": [[-3.17, 10.98, 0.0], [-7.924, -8.235, 0.0], [0.0, 0.0, 29.817]], "symbols": ["W", "S", "S", "W", "S", "S", "W", "S", "S", "W", "S", "S", "W", "S", "S", "W", "S", "S", "W", "S", "S", "W", "S", "S", "W", "S", "S", "W", "S", "S", "W", "S", "S", "W", "S", "S", "W", "S", "S", "S", "S", "S", "S", "S", "S", "S", "S", "S", "S", "S", "S", "Ta", "Ta", "Ta", "Ta", "Ta", "Ta", "Ta", "Ta", "Ta", "Ta", "Ta", "Ta", "S", "S", "S", "S", "S", "S", "S", "S", "S", "S", "S", "S", "S", "S", "S", "S", "S", "S", "S", "S", "S", "S", "S", "S", "Ta", "Ta", "Ta", "Ta", "Ta", "Ta", "Ta", "Ta", "Ta", "Ta", "Ta", "Ta", "S", "S", "S", "S", "S", "S", "S", "S", "S", "S", "S", "S"], "positions_A": [[-11.609, -1.093, 21.252], [-11.608, 0.738, 22.814], [-11.604, 0.738, 19.69], [-13.193, 1.647, 21.25], [-13.19, 3.479, 22.811], [-13.19, 3.474, 19.686], [-14.774, 4.391, 21.25], [-14.775, 6.223, 22.812], [-14.774, 6.222, 19.687], [-10.021, 1.652, 21.252], [-10.022, 3.482, 22.812], [-10.016, 3.481, 19.686], [-11.607, 4.393, 21.246], [-11.61, 6.222, 22.811], [-11.61, 6.225, 19.686], [-13.194, 7.139, 21.249], [-13.195, 8.969, 22.815], [-13.195, 8.976, 19.693], [-8.435, 4.393, 21.249], [-8.439, 6.222, 22.813], [-8.438, 6.22, 19.688], [-10.026, 7.136, 21.251], [-10.024, 8.966, 22.817], [-10.028, 8.966, 19.696], [-11.609, 9.885, 21.256], [-11.607, 11.717, 22.817], [-11.601, 11.716, 19.697], [-5.265, 4.393, 21.25], [-5.269, 6.224, 22.813], [-5.266, 6.224, 19.687], [-6.854, 7.135, 21.25], [-6.852, 8.966, 22.814], [-6.855, 8.962, 19.69], [-8.439, 9.878, 21.255], [-8.434, 11.712, 22.816], [-8.433, 11.704, 19.694], [-10.018, 12.627, 21.255], [-10.019, 14.46, 22.814], [-10.012, 14.455, 19.689], [-0.015, -0.03, 16.366], [-1.573, 5.462, 16.363], [-2.394, 2.287, 16.386], [-3.15, -0.915, 16.369], [-3.943, -4.136, 16.408], [-3.965, 7.75, 16.395], [-4.75, 4.569, 16.411], [-5.552, 1.371, 16.33], [-6.322, -1.826, 16.282], [-7.125, -5.026, 16.32], [-7.954, 3.664, 16.321], [-8.721, 0.448, 16.273], [-1.853, 0.502, 14.801], [-3.458, 5.919, 14.815], [-4.221, 2.807, 14.803], [-4.898, -0.429, 14.797], [-5.681, -3.684, 14.807], [-5.801, 8.192, 14.816], [-6.526, 5.057, 14.819], [-7.35, 1.906, 14.794], [-8.253, -1.443, 14.789], [-9.052, -4.621, 14.796], [-9.895, 4.11, 14.802], [-10.685, 0.869, 14.803], [-4.513, 9.61, 13.247], [-2.908, 4.128, 13.222], [-3.692, 0.944, 13.235], [-4.474, -2.275, 13.251], [-8.452, 5.473, 13.292], [-5.272, 6.404, 13.232], [-6.077, 3.224, 13.233], [-6.859, 0.002, 13.318], [-7.634, -3.219, 13.293], [-8.467, -6.392, 13.205], [-9.264, 2.281, 13.303], [-10.045, -0.916, 13.254], [0.0, 0.0, 10.095], [-1.585, 5.49, 10.095], [-2.377, 2.287, 10.095], [-3.17, -0.915, 10.095], [-3.962, -4.117, 10.095], [-3.962, 7.777, 10.095], [-4.754, 4.575, 10.095], [-5.547, 1.372, 10.095], [-6.339, -1.83, 10.095], [-7.132, -5.032, 10.095], [-7.924, 3.66, 10.095], [-8.716, 0.458, 10.095], [-1.849, 0.458, 8.553], [-3.434, 5.947, 8.553], [-4.226, 2.745, 8.553], [-5.018, -0.458, 8.553], [-5.811, -3.66, 8.553], [-5.811, 8.235, 8.553], [-6.603, 5.032, 8.553], [-7.396, 1.83, 8.553], [-8.188, -1.372, 8.553], [-8.98, -4.575, 8.553], [-9.773, 4.117, 8.553], [-10.565, 0.915, 8.553], [-4.49, 9.607, 7.0], [-2.905, 4.117, 7.0], [-3.698, 0.915, 7.0], [-4.49, -2.287, 7.0], [-8.452, 5.49, 7.0], [-5.283, 6.405, 7.0], [-6.075, 3.202, 7.0], [-6.867, 0.0, 7.0], [-7.66, -3.202, 7.0], [-8.452, -6.405, 7.0], [-9.244, 2.287, 7.0], [-10.037, -0.915, 7.0]]}, "structure_after_dft": {"cell_A": [[-3.17, 10.98, 0.0], [-7.924, -8.235, 0.0], [0.0, 0.0, 29.817]], "symbols": ["W", "S", "S", "W", "S", "S", "W", "S", "S", "W", "S", "S", "W", "S", "S", "W", "S", "S", "W", "S", "S", "W", "S", "S", "W", "S", "S", "W", "S", "S", "W", "S", "S", "W", "S", "S", "W", "S", "S", "S", "S", "S", "S", "S", "S", "S", "S", "S", "S", "S", "S", "Ta", "Ta", "Ta", "Ta", "Ta", "Ta", "Ta", "Ta", "Ta", "Ta", "Ta", "Ta", "S", "S", "S", "S", "S", "S", "S", "S", "S", "S", "S", "S", "S", "S", "S", "S", "S", "S", "S", "S", "S", "S", "S", "S", "Ta", "Ta", "Ta", "Ta", "Ta", "Ta", "Ta", "Ta", "Ta", "Ta", "Ta", "Ta", "S", "S", "S", "S", "S", "S", "S", "S", "S", "S", "S", "S"], "positions_A": [[-11.622, -1.096, 21.132], [-11.619, 0.734, 22.692], [-11.616, 0.734, 19.566], [-13.204, 1.642, 21.126], [-13.198, 3.472, 22.688], [-13.203, 3.468, 19.561], [-14.783, 4.386, 21.129], [-14.786, 6.217, 22.692], [-14.785, 6.216, 19.567], [-10.032, 1.648, 21.13], [-10.032, 3.478, 22.689], [-10.026, 3.476, 19.563], [-11.618, 4.388, 21.122], [-11.621, 6.215, 22.689], [-11.625, 6.222, 19.563], [-13.205, 7.136, 21.129], [-13.208, 8.965, 22.697], [-13.207, 8.975, 19.576], [-8.444, 4.388, 21.126], [-8.45, 6.215, 22.69], [-8.452, 6.216, 19.562], [-10.037, 7.13, 21.129], [-10.035, 8.958, 22.698], [-10.042, 8.962, 19.577], [-11.62, 9.881, 21.139], [-11.617, 11.714, 22.699], [-11.611, 11.711, 19.58], [-5.275, 4.389, 21.128], [-5.28, 6.219, 22.691], [-5.278, 6.22, 19.563], [-6.866, 7.13, 21.127], [-6.862, 8.958, 22.692], [-6.87, 8.956, 19.566], [-8.45, 9.872, 21.135], [-8.442, 11.705, 22.697], [-8.445, 11.698, 19.577], [-10.027, 12.623, 21.136], [-10.029, 14.456, 22.693], [-10.022, 14.449, 19.566], [-0.039, -0.017, 16.351], [-1.591, 5.43, 16.358], [-2.397, 2.278, 16.413], [-3.139, -0.937, 16.278], [-3.955, -4.15, 16.325], [-3.941, 7.72, 16.305], [-4.745, 4.527, 16.416], [-5.552, 1.384, 16.274], [-6.325, -1.831, 16.207], [-7.164, -5.041, 16.328], [-7.968, 3.68, 16.27], [-8.723, 0.441, 16.221], [-1.863, 0.588, 14.771], [-3.429, 5.805, 14.767], [-4.149, 2.786, 14.767], [-4.903, -0.386, 14.757], [-5.79, -3.769, 14.776], [-5.751, 8.124, 14.761], [-6.453, 4.991, 14.79], [-7.4, 1.927, 14.753], [-8.296, -1.492, 14.758], [-9.057, -4.637, 14.76], [-9.94, 4.136, 14.751], [-10.654, 0.958, 14.775], [-4.525, 9.621, 13.244], [-2.889, 4.108, 13.126], [-3.687, 0.942, 13.166], [-4.483, -2.308, 13.276], [-8.424, 5.439, 13.268], [-5.254, 6.383, 13.175], [-6.041, 3.193, 13.2], [-6.876, -0.019, 13.307], [-7.652, -3.244, 13.236], [-8.467, -6.39, 13.118], [-9.265, 2.288, 13.235], [-10.068, -0.922, 13.244], [0.0, 0.0, 10.274], [-1.585, 5.49, 10.274], [-2.377, 2.287, 10.274], [-3.17, -0.915, 10.274], [-3.962, -4.117, 10.274], [-3.962, 7.777, 10.274], [-4.754, 4.575, 10.274], [-5.547, 1.372, 10.274], [-6.339, -1.83, 10.274], [-7.132, -5.032, 10.274], [-7.924, 3.66, 10.274], [-8.716, 0.458, 10.274], [-1.849, 0.458, 8.73], [-3.434, 5.947, 8.73], [-4.226, 2.745, 8.73], [-5.018, -0.458, 8.73], [-5.811, -3.66, 8.73], [-5.811, 8.235, 8.73], [-6.603, 5.032, 8.73], [-7.396, 1.83, 8.73], [-8.188, -1.372, 8.73], [-8.98, -4.575, 8.73], [-9.773, 4.117, 8.73], [-10.565, 0.915, 8.73], [-4.49, 9.607, 7.181], [-2.905, 4.117, 7.181], [-3.698, 0.915, 7.181], [-4.49, -2.287, 7.181], [-8.452, 5.49, 7.181], [-5.283, 6.405, 7.181], [-6.075, 3.202, 7.181], [-6.867, 0.0, 7.181], [-7.66, -3.202, 7.181], [-8.452, -6.405, 7.181], [-9.244, 2.287, 7.181], [-10.037, -0.915, 7.181]]}}, {"contact_thickness": "2 layers", "contact_strains": [0.0263, 0.0263], "area_A2": 165.3, "weight": 0.43, "values": {"electron_barrier_eV": 1.512, "hole_barrier_eV": 0.554, "work_function_of_slab_underside_eV": 5.21, "work_function_of_bare_top_face_eV": 5.435, "vacuum_level_change_on_adding_sheet_eV": -0.094, "rigid_work_of_separation_J_per_m2": 0.293, "spacing_between_outer_planes_A": 3.284}, "largest_force_eV_per_A": 0.033, "structure_from_learned_potential": {"cell_A": [[-11.093, 8.235, 0.0], [-1.585, -13.725, 0.0], [0.0, 0.0, 29.64]], "symbols": ["W", "S", "S", "W", "S", "S", "W", "S", "S", "W", "S", "S", "W", "S", "S", "W", "S", "S", "W", "S", "S", "W", "S", "S", "W", "S", "S", "W", "S", "S", "W", "S", "S", "W", "S", "S", "W", "S", "S", "W", "S", "S", "W", "S", "S", "W", "S", "S", "W", "S", "S", "W", "S", "S", "W", "S", "S", "S", "S", "S", "S", "S", "S", "S", "S", "S", "S", "S", "S", "S", "S", "S", "S", "Ta", "Ta", "Ta", "Ta", "Ta", "Ta", "Ta", "Ta", "Ta", "Ta", "Ta", "Ta", "Ta", "Ta", "Ta", "Ta", "S", "S", "S", "S", "S", "S", "S", "S", "S", "S", "S", "S", "S", "S", "S", "S", "S", "S", "S", "S", "S", "S", "S", "S", "S", "S", "S", "S", "S", "S", "S", "S", "Ta", "Ta", "Ta", "Ta", "Ta", "Ta", "Ta", "Ta", "Ta", "Ta", "Ta", "Ta", "Ta", "Ta", "Ta", "Ta", "S", "S", "S", "S", "S", "S", "S", "S", "S", "S", "S", "S", "S", "S", "S", "S"], "positions_A": [[-16.362, -11.593, 21.074], [-16.362, -9.762, 22.637], [-16.362, -9.759, 19.518], [-17.948, -8.848, 21.076], [-17.945, -7.018, 22.639], [-17.944, -7.018, 19.515], [-19.53, -6.104, 21.077], [-19.53, -4.273, 22.64], [-19.535, -4.272, 19.518], [-11.604, -14.338, 21.077], [-11.607, -12.508, 22.64], [-11.603, -12.51, 19.513], [-13.192, -11.596, 21.075], [-13.192, -9.764, 22.638], [-13.19, -9.77, 19.514], [-14.775, -8.849, 21.075], [-14.774, -7.018, 22.637], [-14.769, -7.02, 19.513], [-16.36, -6.106, 21.075], [-16.361, -4.274, 22.638], [-16.362, -4.278, 19.512], [-17.946, -3.361, 21.076], [-17.944, -1.528, 22.637], [-17.942, -1.532, 19.516], [-19.53, -0.614, 21.074], [-19.53, 1.216, 22.635], [-19.528, 1.216, 19.509], [-10.023, -11.592, 21.078], [-10.022, -9.761, 22.639], [-10.02, -9.763, 19.516], [-11.607, -8.85, 21.075], [-11.607, -7.018, 22.637], [-11.606, -7.022, 19.514], [-13.19, -6.103, 21.074], [-13.193, -4.272, 22.638], [-13.192, -4.27, 19.512], [-14.778, -3.359, 21.074], [-14.776, -1.528, 22.636], [-14.773, -1.532, 19.51], [-16.359, -0.615, 21.073], [-16.361, 1.216, 22.635], [-16.358, 1.216, 19.51], [-17.945, 2.131, 21.071], [-17.946, 3.959, 22.637], [-17.947, 3.96, 19.51], [-10.023, -6.106, 21.074], [-10.023, -4.275, 22.638], [-10.026, -4.275, 19.518], [-11.609, -3.357, 21.076], [-11.608, -1.527, 22.638], [-11.599, -1.525, 19.515], [-13.191, -0.614, 21.073], [-13.193, 1.216, 22.636], [-13.193, 1.217, 19.512], [-8.438, -3.361, 21.076], [-8.436, -1.53, 22.64], [-8.433, -1.533, 19.518], [-8.271, 6.225, 16.118], [-8.667, 2.674, 16.12], [-5.572, 4.13, 16.045], [-9.052, -0.642, 16.128], [-5.813, 0.652, 16.207], [-2.728, 2.004, 16.136], [-9.461, -4.187, 16.128], [-6.377, -2.75, 16.104], [-3.115, -1.331, 16.132], [0.114, -0.012, 16.248], [-6.623, -6.178, 16.246], [-3.518, -4.89, 16.117], [-0.414, -3.412, 16.066], [-3.908, -8.181, 16.12], [-0.662, -6.889, 16.215], [-1.231, -10.307, 16.093], [-7.816, 4.376, 14.693], [-7.581, 0.866, 14.633], [-4.719, 2.282, 14.661], [-8.612, -2.496, 14.692], [-5.115, -1.223, 14.674], [-1.642, 0.196, 14.644], [-8.372, -5.978, 14.636], [-5.535, -4.579, 14.664], [-2.665, -3.184, 14.701], [-10.288, 6.481, 14.64], [-5.928, -7.923, 14.645], [-2.42, -6.68, 14.632], [-10.681, 2.984, 14.666], [-3.462, -10.031, 14.691], [-11.067, -0.525, 14.68], [-11.467, -3.914, 14.665], [-7.933, -7.824, 13.2], [-6.729, 2.567, 13.205], [-5.221, -9.811, 13.118], [-7.134, -0.978, 13.208], [-3.887, 0.437, 13.266], [-2.373, -11.834, 13.208], [-7.52, -4.288, 13.193], [-4.415, -2.984, 13.094], [-1.204, -1.648, 13.205], [-10.606, -5.721, 13.222], [-4.66, -6.403, 13.23], [-1.575, -4.98, 13.195], [-9.575, 4.596, 13.116], [-1.98, -8.524, 13.205], [-9.83, 1.126, 13.278], [-10.368, -2.296, 13.101], [-8.32, 6.176, 9.942], [-8.716, 2.745, 9.942], [-5.547, 4.117, 9.942], [-9.112, -0.686, 9.942], [-5.943, 0.686, 9.942], [-2.773, 2.059, 9.942], [-9.509, -4.117, 9.942], [-6.339, -2.745, 9.942], [-3.17, -1.372, 9.942], [0.0, 0.0, 9.942], [-6.735, -6.176, 9.942], [-3.566, -4.804, 9.942], [-0.396, -3.431, 9.942], [-3.962, -8.235, 9.942], [-0.792, -6.862, 9.942], [-1.189, -10.293, 9.942], [-7.528, 4.346, 8.472], [-7.924, 0.915, 8.472], [-4.754, 2.287, 8.472], [-8.32, -2.516, 8.472], [-5.15, -1.144, 8.472], [-1.981, 0.229, 8.472], [-8.716, -5.947, 8.472], [-5.547, -4.575, 8.472], [-2.377, -3.202, 8.472], [-10.301, 6.405, 8.472], [-5.943, -8.006, 8.472], [-2.773, -6.634, 8.472], [-10.697, 2.974, 8.472], [-3.17, -10.065, 8.472], [-11.093, -0.458, 8.472], [-11.49, -3.889, 8.472], [-7.924, -7.777, 7.0], [-6.735, 2.516, 7.0], [-5.15, -9.836, 7.0], [-7.132, -0.915, 7.0], [-3.962, 0.458, 7.0], [-2.377, -11.895, 7.0], [-7.528, -4.346, 7.0], [-4.358, -2.974, 7.0], [-1.189, -1.601, 7.0], [-10.697, -5.719, 7.0], [-4.754, -6.405, 7.0], [-1.585, -5.032, 7.0], [-9.509, 4.575, 7.0], [-1.981, -8.464, 7.0], [-9.905, 1.144, 7.0], [-10.301, -2.287, 7.0]]}, "structure_after_dft": {"cell_A": [[-11.093, 8.235, 0.0], [-1.585, -13.725, 0.0], [0.0, 0.0, 29.64]], "symbols": ["W", "S", "S", "W", "S", "S", "W", "S", "S", "W", "S", "S", "W", "S", "S", "W", "S", "S", "W", "S", "S", "W", "S", "S", "W", "S", "S", "W", "S", "S", "W", "S", "S", "W", "S", "S", "W", "S", "S", "W", "S", "S", "W", "S", "S", "W", "S", "S", "W", "S", "S", "W", "S", "S", "W", "S", "S", "S", "S", "S", "S", "S", "S", "S", "S", "S", "S", "S", "S", "S", "S", "S", "S", "Ta", "Ta", "Ta", "Ta", "Ta", "Ta", "Ta", "Ta", "Ta", "Ta", "Ta", "Ta", "Ta", "Ta", "Ta", "Ta", "S", "S", "S", "S", "S", "S", "S", "S", "S", "S", "S", "S", "S", "S", "S", "S", "S", "S", "S", "S", "S", "S", "S", "S", "S", "S", "S", "S", "S", "S", "S", "S", "Ta", "Ta", "Ta", "Ta", "Ta", "Ta", "Ta", "Ta", "Ta", "Ta", "Ta", "Ta", "Ta", "Ta", "Ta", "Ta", "S", "S", "S", "S", "S", "S", "S", "S", "S", "S", "S", "S", "S", "S", "S", "S"], "positions_A": [[-16.361, -11.591, 20.93], [-16.362, -9.76, 22.493], [-16.362, -9.756, 19.374], [-17.948, -8.845, 20.928], [-17.944, -7.016, 22.49], [-17.942, -7.016, 19.36], [-19.529, -6.102, 20.926], [-19.532, -4.274, 22.492], [-19.537, -4.268, 19.368], [-11.601, -14.337, 20.93], [-11.605, -12.508, 22.493], [-11.603, -12.508, 19.363], [-13.191, -11.598, 20.929], [-13.19, -9.766, 22.492], [-13.192, -9.771, 19.37], [-14.773, -8.848, 20.931], [-14.772, -7.017, 22.492], [-14.766, -7.019, 19.368], [-16.358, -6.105, 20.927], [-16.361, -4.276, 22.492], [-16.364, -4.277, 19.366], [-17.947, -3.36, 20.931], [-17.944, -1.528, 22.493], [-17.941, -1.53, 19.375], [-19.528, -0.611, 20.929], [-19.528, 1.218, 22.491], [-19.525, 1.218, 19.362], [-10.024, -11.589, 20.93], [-10.021, -9.759, 22.492], [-10.02, -9.758, 19.365], [-11.607, -8.848, 20.928], [-11.605, -7.018, 22.49], [-11.606, -7.02, 19.361], [-13.187, -6.1, 20.927], [-13.192, -4.272, 22.492], [-13.194, -4.267, 19.366], [-14.778, -3.359, 20.929], [-14.774, -1.529, 22.492], [-14.776, -1.532, 19.363], [-16.357, -0.613, 20.93], [-16.359, 1.217, 22.493], [-16.357, 1.216, 19.365], [-17.943, 2.131, 20.927], [-17.945, 3.96, 22.491], [-17.947, 3.96, 19.362], [-10.021, -6.106, 20.927], [-10.023, -4.275, 22.493], [-10.028, -4.274, 19.374], [-11.608, -3.355, 20.931], [-11.604, -1.525, 22.492], [-11.599, -1.524, 19.369], [-13.191, -0.613, 20.926], [-13.192, 1.215, 22.491], [-13.195, 1.217, 19.364], [-8.437, -3.362, 20.93], [-8.433, -1.53, 22.492], [-8.433, -1.535, 19.368], [-8.259, 6.206, 16.071], [-8.656, 2.69, 16.081], [-5.558, 4.121, 15.994], [-9.044, -0.645, 16.081], [-5.791, 0.662, 16.162], [-2.699, 2.017, 16.09], [-9.445, -4.16, 16.06], [-6.351, -2.738, 16.036], [-3.109, -1.342, 16.078], [0.139, -0.02, 16.165], [-6.606, -6.186, 16.164], [-3.509, -4.861, 16.057], [-0.41, -3.42, 16.018], [-3.887, -8.201, 16.078], [-0.652, -6.876, 16.167], [-1.198, -10.294, 16.022], [-7.779, 4.368, 14.624], [-7.601, 0.874, 14.602], [-4.69, 2.272, 14.612], [-8.553, -2.477, 14.618], [-5.11, -1.16, 14.602], [-1.679, 0.191, 14.6], [-8.402, -5.976, 14.589], [-5.53, -4.562, 14.61], [-2.624, -3.172, 14.618], [-10.284, 6.415, 14.597], [-5.892, -7.995, 14.605], [-2.445, -6.67, 14.59], [-10.667, 2.978, 14.612], [-3.402, -10.039, 14.619], [-11.047, -0.462, 14.608], [-11.472, -3.898, 14.61], [-7.916, -7.817, 13.14], [-6.709, 2.551, 13.147], [-5.206, -9.825, 13.055], [-7.121, -0.956, 13.132], [-3.877, 0.445, 13.18], [-2.365, -11.862, 13.134], [-7.514, -4.303, 13.126], [-4.421, -2.971, 13.044], [-1.189, -1.641, 13.129], [-10.617, -5.725, 13.185], [-4.67, -6.407, 13.19], [-1.564, -4.992, 13.13], [-9.566, 4.584, 13.049], [-1.968, -8.505, 13.134], [-9.816, 1.137, 13.195], [-10.364, -2.284, 13.058], [-8.32, 6.176, 10.186], [-8.716, 2.745, 10.186], [-5.547, 4.117, 10.186], [-9.112, -0.686, 10.186], [-5.943, 0.686, 10.186], [-2.773, 2.059, 10.186], [-9.509, -4.117, 10.186], [-6.339, -2.745, 10.186], [-3.17, -1.372, 10.186], [0.0, 0.0, 10.186], [-6.735, -6.176, 10.186], [-3.566, -4.804, 10.186], [-0.396, -3.431, 10.186], [-3.962, -8.235, 10.186], [-0.792, -6.862, 10.186], [-1.189, -10.293, 10.186], [-7.528, 4.346, 8.71], [-7.924, 0.915, 8.71], [-4.754, 2.287, 8.71], [-8.32, -2.516, 8.71], [-5.15, -1.144, 8.71], [-1.981, 0.229, 8.71], [-8.716, -5.947, 8.71], [-5.547, -4.575, 8.71], [-2.377, -3.202, 8.71], [-10.301, 6.405, 8.71], [-5.943, -8.006, 8.71], [-2.773, -6.634, 8.71], [-10.697, 2.974, 8.71], [-3.17, -10.065, 8.71], [-11.093, -0.458, 8.71], [-11.49, -3.889, 8.71], [-7.924, -7.777, 7.228], [-6.735, 2.516, 7.228], [-5.15, -9.836, 7.228], [-7.132, -0.915, 7.228], [-3.962, 0.458, 7.228], [-2.377, -11.895, 7.228], [-7.528, -4.346, 7.228], [-4.358, -2.974, 7.228], [-1.189, -1.601, 7.228], [-10.697, -5.719, 7.228], [-4.754, -6.405, 7.228], [-1.585, -5.032, 7.228], [-9.509, 4.575, 7.228], [-1.981, -8.464, 7.228], [-9.905, 1.144, 7.228], [-10.301, -2.287, 7.228]]}}], "notes_on_the_results": {"notes": ["in the first cell, the contact's top layer has distorted, by up to 0.17 Å, as in a charge density wave that fits this cell or by the sheet's pull, while the slab's bottom was held flat, so the barriers include any change that this makes in the contact", "in the second cell, the contact's top layer has distorted, by up to 0.29 Å, as in a charge density wave that fits this cell or by the sheet's pull, while the slab's bottom was held flat, so the barriers include any change that this makes in the contact"]}, "run_times": ["starting structure from the learned potential PET-MAD, 2 runs (111 to 153 atoms): 47 to 113 s each on 16 vCPUs (Intel Xeon).", "r²SCAN+rVV10 relaxation in our DFT code, 2 runs (111 to 153 atoms): 1,201 to 2,726 s each on 60 vCPUs (AMD EPYC).", "r²SCAN+rVV10 single point in our DFT code, 2 runs (111 to 153 atoms): 177 to 204 s each on 60 vCPUs (AMD EPYC).", "r²SCAN+rVV10 single points on the whole and its two parts in our DFT code, 2 runs (111 to 153 atoms): 97 to 646 s each on 60 vCPUs (AMD EPYC).", "single point in r²SCAN+rVV10, in our DFT code (72 atoms): 193 s on 16 vCPUs (Intel Xeon).", "single point in r²SCAN+rVV10, in our DFT code (96 atoms): 250 s on 32 vCPUs (Intel Xeon)."]}